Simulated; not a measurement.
{"formula": "Rb2B12H12", "space_group": "Fm-3", "property": "phonon spectrum", "method": {"name": "harmonic phonons by finite displacements in r²SCAN", "program": "The DFT code for the forces and phonopy 4.13 for the interpolation, with our own scripts for the force constants and sums", "known_error": "In our tests of r²SCAN on insulators without moments, the highest optical frequency at Γ, without any longitudinal shift, was typically 1.3% from the measured one (91 crystals) and the entropy at 298 K 1.2% (62), with nine in ten within about 6 and 4%, but one soft polar mode was 30% too low."}, "notes": ["The force constants are from frozen waves at 3 distinct wavevectors, on a superlattice that is at least 15 Å across.", "The LO–TO splitting is from Born charges and ε∞ found by perturbation theory with r²SCAN.", "The sums over the modes are given whether or not the crystal survives to each temperature, and leave out anharmonicity and thermal expansion.", "An instability between the calculated wavevectors could be missed, as could a weak one to a uniform strain.", "The Debye temperature is that of a Debye spectrum with the same mean frequency, and can lie far from the usual one, which rests on the sound waves.", "The dispersion's lines are in the reciprocal axes of the conventional cell, and run from Γ up to the wave that doubles the primitive cell. A point with * is interpolated, which is least sure for the lowest branches, and can make a real mode imaginary. At ζ = 0 the longitudinal modes have their shift for that direction.", "The remaining notes are on the crystal's structure and ground state.", "The gap in r²SCAN is typically 20 to 30% too narrow, by our tests."], "values": {"has_imaginary_modes": false, "highest_frequency_cm-1": 2595, "optical_frequencies_at_gamma_cm-1": [69, 69, 69, 95, 95, 95, 121, 121, 121, 547, 547, 547, 558, 558, 594, 594, 598, 598, 598, 690, 692, 692, 692, 728, 728, 728, 766, 767, 767, 767, 775, 775, 775, 781, 781, 786, 797, 797, 797, 887, 887, 887, 919, 946, 953, 953, 953, 954, 954, 954, 963, 963, 986, 986, 986, 1002, 1002, 1002, 1005, 1005, 1093, 1093, 1093, 2547, 2547, 2547, 2560, 2560, 2560, 2563, 2563, 2563, 2564, 2564, 2595], "frequencies_at_zone_boundary_cm-1": {"L": [41, 41, 61, 61, 68, 78, 94, 94, 95, 112, 117, 117, 548, 548, 550, 558, 558, 591, 591, 597, 597, 598, 687, 691, 691, 692, 730, 732, 732, 764, 767, 767, 768, 775, 776, 776, 780, 780, 786, 797, 797, 797, 888, 888, 888, 919, 942, 950, 950, 951, 955, 955, 959, 963, 963, 986, 986, 986, 1002, 1003, 1003, 1005, 1005, 1095, 1095, 1096, 2548, 2550, 2550, 2553, 2553, 2562, 2564, 2564, 2566, 2566, 2579, 2594], "X": [51, 53, 54, 62, 62, 82, 86, 97, 98, 108, 109, 124, 548, 550, 551, 557, 558, 589, 592, 596, 596, 598, 687, 690, 690, 693, 728, 734, 735, 762, 767, 768, 768, 771, 777, 779, 780, 782, 786, 796, 797, 798, 887, 890, 890, 919, 942, 946, 946, 954, 954, 958, 959, 962, 964, 986, 986, 986, 1002, 1002, 1003, 1004, 1005, 1095, 1095, 1097, 2549, 2549, 2549, 2551, 2553, 2561, 2562, 2567, 2567, 2570, 2579, 2593]}, "dispersion_cm-1": {"(ζ, 0, 0)": {"ζ = 0": [0, 0, 0, 69, 69, 69, 95, 95, 118, 121, 121, 121, 547, 547, 547, 558, 558, 594, 594, 598, 598, 598, 690, 692, 692, 692, 728, 728, 729, 766, 767, 767, 767, 775, 775, 775, 781, 781, 787, 797, 797, 797, 887, 887, 887, 919, 946, 953, 953, 953, 954, 954, 954, 963, 963, 986, 986, 986, 1002, 1002, 1002, 1005, 1005, 1093, 1093, 1096, 2547, 2547, 2547, 2560, 2560, 2563, 2563, 2563, 2564, 2564, 2576, 2595], "ζ = 1/2*": [29, 32, 55, 65, 66, 68, 88, 96, 109, 115, 116, 122, 548, 548, 549, 558, 558, 591, 593, 597, 597, 598, 688, 691, 691, 693, 728, 731, 732, 764, 767, 767, 768, 773, 776, 778, 780, 782, 786, 797, 797, 798, 887, 888, 888, 919, 943, 949, 950, 954, 954, 957, 957, 963, 964, 986, 986, 987, 1002, 1002, 1002, 1005, 1005, 1094, 1094, 1096, 2547, 2547, 2549, 2554, 2556, 2562, 2564, 2565, 2565, 2568, 2576, 2595], "ζ = 1": [51, 53, 54, 62, 62, 82, 86, 97, 98, 108, 109, 124, 548, 550, 551, 557, 558, 589, 592, 596, 596, 598, 687, 690, 690, 693, 728, 734, 735, 762, 767, 768, 768, 771, 777, 779, 780, 782, 786, 796, 797, 798, 887, 890, 890, 919, 942, 946, 946, 954, 954, 958, 959, 962, 964, 986, 986, 986, 1002, 1002, 1003, 1004, 1005, 1095, 1095, 1097, 2549, 2549, 2549, 2551, 2553, 2561, 2562, 2567, 2567, 2570, 2579, 2593]}, "(ζ, ζ, 0)": {"ζ = 0": [0, 0, 0, 69, 69, 69, 95, 95, 118, 121, 121, 121, 547, 547, 547, 558, 558, 594, 594, 598, 598, 598, 690, 692, 692, 692, 728, 728, 729, 766, 767, 767, 767, 775, 775, 775, 781, 781, 787, 797, 797, 797, 887, 887, 887, 919, 946, 953, 953, 953, 954, 954, 954, 963, 963, 986, 986, 986, 1002, 1002, 1002, 1005, 1005, 1093, 1093, 1096, 2547, 2547, 2547, 2560, 2560, 2563, 2563, 2563, 2564, 2564, 2576, 2595], "ζ = 1/2*": [39, 45, 61, 63, 67, 73, 92, 92, 98, 116, 116, 117, 548, 549, 550, 558, 558, 591, 591, 597, 597, 597, 687, 691, 691, 692, 731, 731, 732, 764, 767, 768, 768, 773, 776, 778, 780, 781, 786, 797, 797, 797, 888, 888, 888, 919, 942, 948, 950, 950, 955, 958, 958, 963, 963, 986, 986, 986, 1002, 1002, 1003, 1005, 1005, 1095, 1095, 1096, 2548, 2548, 2550, 2554, 2555, 2559, 2562, 2564, 2568, 2572, 2576, 2594], "ζ = 1": [51, 53, 54, 62, 62, 82, 86, 97, 98, 108, 109, 124, 548, 550, 551, 557, 558, 589, 592, 596, 596, 598, 687, 690, 690, 693, 728, 734, 735, 762, 767, 768, 768, 771, 777, 779, 780, 782, 786, 796, 797, 798, 887, 890, 890, 919, 942, 946, 946, 954, 954, 958, 959, 962, 964, 986, 986, 986, 1002, 1002, 1003, 1004, 1005, 1095, 1095, 1097, 2549, 2549, 2549, 2551, 2553, 2561, 2562, 2567, 2567, 2570, 2579, 2593]}, "(ζ, ζ, ζ)": {"ζ = 0": [0, 0, 0, 69, 69, 69, 95, 95, 118, 121, 121, 121, 547, 547, 547, 558, 558, 594, 594, 598, 598, 598, 690, 692, 692, 692, 728, 728, 729, 766, 767, 767, 767, 775, 775, 775, 781, 781, 787, 797, 797, 797, 887, 887, 887, 919, 946, 953, 953, 953, 954, 954, 954, 963, 963, 986, 986, 986, 1002, 1002, 1002, 1005, 1005, 1093, 1093, 1096, 2547, 2547, 2547, 2560, 2560, 2563, 2563, 2563, 2564, 2564, 2576, 2595], "ζ = 1/4*": [25, 25, 50, 67, 67, 69, 94, 94, 107, 119, 119, 119, 548, 548, 549, 558, 558, 592, 592, 598, 598, 598, 689, 692, 692, 692, 729, 730, 730, 765, 767, 767, 768, 775, 776, 776, 781, 781, 786, 797, 797, 797, 888, 888, 888, 919, 943, 951, 951, 952, 955, 955, 957, 963, 963, 986, 986, 987, 1002, 1002, 1002, 1005, 1005, 1094, 1094, 1096, 2547, 2548, 2548, 2557, 2557, 2563, 2564, 2564, 2565, 2565, 2577, 2595], "ζ = 1/2": [41, 41, 61, 61, 68, 78, 94, 94, 95, 112, 117, 117, 548, 548, 550, 558, 558, 591, 591, 597, 597, 598, 687, 691, 691, 692, 730, 732, 732, 764, 767, 767, 768, 775, 776, 776, 780, 780, 786, 797, 797, 797, 888, 888, 888, 919, 942, 950, 950, 951, 955, 955, 959, 963, 963, 986, 986, 986, 1002, 1003, 1003, 1005, 1005, 1095, 1095, 1096, 2548, 2550, 2550, 2553, 2553, 2562, 2564, 2564, 2566, 2566, 2579, 2594]}}, "density_of_states": {"bin_width_cm-1": 200, "percent_of_modes": [15, 0, 13, 26, 21, 10, 0, 0, 0, 0, 0, 0, 15]}, "mean_frequency_cm-1": 974, "mean_frequency_by_element_cm-1": {"Rb": 67, "B": 721, "H": 1379}, "debye_temperature_of_the_mean_frequency_K": 1869, "widest_gap_cm-1": 1450, "branch_groups": [{"branches": 12, "range_cm-1": [0, 124], "kinetic_energy_percent": {"Rb": 50, "B": 43}}, {"branches": 3, "range_cm-1": [547, 551], "kinetic_energy_percent": {"B": 85, "H": 15}}, {"branches": 2, "range_cm-1": [557, 558], "kinetic_energy_percent": {"B": 88, "H": 12}}, {"branches": 5, "range_cm-1": [589, 598], "kinetic_energy_percent": {"B": 90, "H": 10}}, {"branches": 4, "range_cm-1": [687, 693], "kinetic_energy_percent": {"B": 71, "H": 29}}, {"branches": 3, "range_cm-1": [728, 735], "kinetic_energy_percent": {"B": 54, "H": 46}}, {"branches": 10, "range_cm-1": [762, 787], "kinetic_energy_percent": {"B": 63, "H": 37}}, {"branches": 3, "range_cm-1": [796, 798], "kinetic_energy_percent": {"H": 54, "B": 46}}, {"branches": 3, "range_cm-1": [887, 890], "kinetic_energy_percent": {"B": 55, "H": 45}}, {"branches": 1, "range_cm-1": [919, 919], "kinetic_energy_percent": {"H": 64, "B": 36}}, {"branches": 9, "range_cm-1": [942, 964], "kinetic_energy_percent": {"H": 64, "B": 36}}, {"branches": 3, "range_cm-1": [986, 987], "kinetic_energy_percent": {"H": 54, "B": 46}}, {"branches": 5, "range_cm-1": [1002, 1005], "kinetic_energy_percent": {"H": 83, "B": 17}}, {"branches": 3, "range_cm-1": [1093, 1097], "kinetic_energy_percent": {"H": 59, "B": 41}}, {"branches": 11, "range_cm-1": [2547, 2579], "kinetic_energy_percent": {"H": 91}}, {"branches": 1, "range_cm-1": [2593, 2595], "kinetic_energy_percent": {"H": 90}}], "zero_point_energy_meV_per_atom": 181.2, "vibrational_free_energy_meV_per_atom": {"50 K": 181, "100 K": 179, "200 K": 174, "298 K": 166, "600 K": 120, "1000 K": 21}, "vibrational_entropy_J_per_K_mol_atoms": {"50 K": 1.6, "100 K": 3.7, "200 K": 6.7, "298 K": 9.7, "600 K": 19.0, "1000 K": 28.6}, "isochoric_heat_capacity_J_per_K_mol_atoms": {"50 K": 2.5, "100 K": 3.5, "200 K": 5.8, "298 K": 9.5, "600 K": 16.7, "1000 K": 20.6}, "isochoric_specific_heat_at_298_K_J_per_g_K": 0.787, "mean_on_site_force_constant_N_per_m": {"Rb": 25, "B": 445, "H": 151}, "rms_displacement_along_one_axis_at_298_K_Å": {"Rb": 0.168, "B": 0.149, "H": 0.205}, "rms_displacement_along_one_axis_at_0_K_Å": {"Rb": 0.057, "B": 0.067, "H": 0.139}}, "structure": {"cell": {"a": 10.843}, "sites": [["Rb", "8c", 0.25, 0.25, 0.25], ["B", "48h", 0, 0.0816, 0.1326], ["H", "48h", 0, 0.1384, 0.2273]], "relaxed_in": "r²SCAN", "starting_structure": "a measured one from the Crystallography Open Database"}, "ground_state": {"method": "r²SCAN", "program": "dft", "energy_above_hull_meV_per_atom": 0, "magnetic_order": "none"}, "notes_on_the_results": {"notes": ["The optical frequencies at Γ are without the shift of the longitudinal modes, which takes none above the highest.", "The zone's boundary is listed only where a wave doubles the cell. The softest mode there has 60% of its kinetic energy on Rb and 37% on B, and moves the atoms mostly across the wavevector. Rb moves furthest."]}, "run_times": {"this_property": ["r²SCAN single point (26 atoms, 4×4×4 k-mesh): 9 s on 4 vCPUs (AMD EPYC).", "r²SCAN single point, 34 runs: from 8 s (26 atoms, 4×4×4 k-mesh) to 33 s (52 atoms, 32 k-points) on 16 vCPUs, summing to 8.6 min.", "r²SCAN DFPT permittivity and Born charges with their ground state (26 atoms, 3×3×3 k-mesh, further k-points of its own for the field's response): 10 s on 16 vCPUs (AMD EPYC).", "phonopy, phonon spectrum and thermal properties from given force constants (26 atoms): 6 s on 4 vCPUs (AMD EPYC).", "phonopy, phonon density of states from given force constants (26 atoms): 5 s on 4 vCPUs (AMD EPYC).", "phonopy, phonon dispersion from given force constants (26 atoms): 2 s on 4 vCPUs (AMD EPYC).", "Together these used 2.3 vCPU-hours."]}}